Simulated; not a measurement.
{"property": "how strain changes a hop's barrier", "host": "fcc Al", "formula": "Al", "defect": "Pt on a site of Al paired with a vacancy of Al", "symbol": "Pt_Al–v_Al", "method": "Plane-wave PAW DFT, in a supercell of 108 sites with 6×6×6 k-points, Methfessel–Paxton smearing of 0.2 eV and the defect's own symmetry, at 0 K and without vibrations, dispersion or spin–orbit coupling. The starts are the lowest form and the highest saddle of the lowest path for long-range travel that a search with elastic bands had found in r²SCAN, without strain and with an older build. That path keeps the vacancy within 4.0 Å of the guest. PBEsol relaxed the atoms to 0.005 eV/Å without strain, and to 0.01 at each strain of the series. The saddle, to twice those forces, came from a minimum-mode search on 2×2×2 k-points that tested its curvature and order once but not its ends, and was mostly followed by relaxations across that mode and our own Newton steps along it. r²SCAN and RPBE each moved the atoms again, without strain. Each method has its own lattice and elastic constants, and its cutoff's middle is 390 eV in PBEsol, 570 eV in r²SCAN and 390 eV in RPBE. Each relaxed cell was searched for lower electronic states of that symmetry. A strained one starts from the unstrained structure and magnetic order, so another form may come lower under strain. Dipoles come from the stress less the perfect supercell's, averaged over the defect's own symmetry.", "known_error": "This kind missed its check against measurements. The main methods missed five measured migration volumes, all small and four of them in metals, by 93% of their mean size on average, and one in its sign. PBEsol came within 15% on average of ten activation volumes of diffusion in Cu, Ag, Au and Al, but those are mostly the vacancy's formation. Five interstitials' anisotropies at rest in bcc metals came within 4% on average, though four were measured only as one range. No compound or saddle's anisotropy was checked. The k-mesh suits the barrier and the migration volume, in which its error mostly cancels, but is coarse for each state's own relaxation volume and dipole. ", "definitions": "Strain and stress are positive in tension. The conventional cell's a lies along x and its b in the plane of x and y, and tensors are listed as xx, yy, zz, yz, xz and xy. The elastic dipole is minus the formation energy's slope in the strain, with the atoms' chemical potentials fixed. The relaxation volume is that energy's slope in the pressure, where 1 Å³ is 6.24 meV/GPa. It's the crystal's change of volume at a fixed number of sites. An atom's listed neighbours are only its nearest, and may leave out bonds that are over about a tenth longer. So these volumes and the series leave out the new site that a vacancy's atom may take elsewhere, which its formation volume and enthalpy would include. The barrier is the saddle's energy over the lowest form's, which needn't lie beside it, and leaves out the defect's formation. The migration dipole is the saddle's less the mean over the lowest form's orientations, and a positive migration volume means that pressure raises the barrier. Under biaxial strain the crystal is a film on the named plane with a free face, and under uniaxial stress a bar along the named direction with free sides, both by linear elasticity. Slopes are for the printed orientation under each equivalent plane or direction. The series takes at each sign the one that lowers the energy most, as if the defect could turn, and does so for the form and the saddle separately, so it gives the easiest copy of this hop, which needn't be enough for long-range travel. The barrier's slopes hold only while a strain splits the lowest form's orientations by less than kT.", "notes": ["At a biaxial strain of -2% in PBEsol, the saddle may have changed its form, as an atom moved 0.58 Å."], "host_crystal": {"space_group": "Fm-3m", "a_b_c_Å": {"PBEsol": [4.015, 4.015, 4.015], "r²SCAN": [3.994, 3.994, 3.994], "RPBE": [4.065, 4.065, 4.065]}, "volume_per_atom_Å3": {"PBEsol": 16.18, "r²SCAN": 15.93, "RPBE": 16.8}, "bulk_modulus_GPa": {"PBEsol": 82, "r²SCAN": 92, "RPBE": 76}, "elastic_constants_in_PBEsol_GPa": {"C11": 118, "C12": 64, "C44": 36}}, "lowest_form": {"structure_in_PBEsol": {"point_group_within_0.04_Å": "mm2", "in_words": "One Pt has 11 Al at 2.72 to 2.81 Å, and lies on a site of Al, which in the perfect crystal has 12 neighbours at a mean 2.84 Å. A site of Al, which in the perfect crystal has 12 neighbours at a mean 2.84 Å, is empty, with 11 Al at 2.69 to 2.84 Å and 1 Pt at 2.94 Å from its middle.", "nearest_atoms_Å": ["Pt -1.04 -1.04 0.00", "Al 1.00 -0.91 1.85", "Al -0.91 1.00 1.85", "Al 1.00 -0.91 -1.85", "Al -0.91 1.00 -1.85", "Al -2.96 -2.96 0.00", "Al -2.95 -0.97 1.98", "Al -0.97 -2.95 1.98", "Al -2.95 -0.97 -1.98", "Al -0.97 -2.95 -1.98", "Al 1.03 3.01 1.96", "Al 3.01 1.03 1.96", "Al 1.03 3.01 -1.96", "Al 3.01 1.03 -1.96", "Al 3.02 3.02 0.00", "Al -2.97 1.01 0.00", "Al 1.01 -2.97 0.00", "Al -0.95 3.07 0.00", "Al 3.07 -0.95 0.00"]}, "Bader_charges_and_volumes_in_PBEsol": "Pt -2.97 e and 30.7 Å³", "elastic_dipole_eV": {"PBEsol": [-5.1, -5.1, -7.8, 0.0, 0.0, 0.0], "r²SCAN": [-4.5, -4.5, -7.1, 0.0, 0.0, 0.2], "RPBE": [-4.6, -4.6, -6.9, 0.0, 0.0, 0.0]}, "relaxation_volume_Å3": {"PBEsol": -11.7, "r²SCAN": -9.4, "RPBE": -11.4}}, "saddle": {"structure_in_PBEsol": {"point_group_within_0.04_Å": "mm2", "in_words": "One Pt lies between the sites, with 6 Al at 2.44 to 2.61 Å. A site of Al, which in the perfect crystal has 12 neighbours at a mean 2.84 Å, is empty, with 9 Al at 2.65 to 2.82 Å and 2 Al at 3.06 Å from its middle. A second has the same distances.", "nearest_atoms_Å": ["Pt 0.27 -0.27 0.00", "Al 0.93 -0.93 2.26", "Al 0.93 -0.93 -2.26", "Al 2.79 -0.78 0.00", "Al 0.78 -2.79 0.00", "Al -1.03 1.03 1.84", "Al -1.03 1.03 -1.84", "Al 2.83 3.13 0.00", "Al -3.13 -2.83 0.00", "Al -3.14 1.10 0.00", "Al -1.10 3.14 0.00", "Al -3.13 -0.86 1.98", "Al 0.86 3.13 1.98", "Al -3.13 -0.86 -1.98", "Al 0.86 3.13 -1.98", "Al 2.84 1.18 2.01", "Al -1.18 -2.84 2.01", "Al 2.84 1.18 -2.01", "Al -1.18 -2.84 -2.01"]}, "Bader_charges_and_volumes_in_PBEsol": "Pt -2.96 e and 32.9 Å³", "elastic_dipole_eV": {"PBEsol": [-2.4, -2.4, -0.1, 0.0, 0.0, 0.9], "r²SCAN": [-1.9, -1.9, 1.5, 0.0, 0.0, 2.0], "RPBE": [-1.7, -1.7, 0.4, 0.0, 0.0, 0.9]}, "relaxation_volume_Å3": {"PBEsol": -3.2, "r²SCAN": -1.4, "RPBE": -2.2}}, "hop": {"largest_moves_between_its_ends": "Pt by (2.1, 2.1, 0.0) Å", "barrier_eV": {"PBEsol": 1.04, "r²SCAN": 1.15, "RPBE": 0.9}, "migration_dipole_eV": {"PBEsol": [3.6, 3.6, 5.9, 0.0, 0.0, 0.9], "r²SCAN": [3.5, 3.5, 6.8, 0.0, 0.0, 2.0], "RPBE": [3.6, 3.6, 5.8, 0.0, 0.0, 0.9]}, "migration_volume_Å3": {"PBEsol": 8.6, "r²SCAN": 8.0, "RPBE": 9.2}, "slopes_of_the_barrier": {"meV_per_%_of_biaxial_strain": {"(1 1 1), (1 1 -1)": {"PBEsol": -38, "r²SCAN": -31, "RPBE": -36}, "(1 -1 -1), (1 -1 1)": {"PBEsol": -60, "r²SCAN": -78, "RPBE": -58}}, "meV_per_%_of_strain_under_uniaxial_stress": {"[1 0 0], [0 1 0]": {"PBEsol": -3, "r²SCAN": -1, "RPBE": -3}, "[0 0 1]": {"PBEsol": -34, "r²SCAN": -46, "RPBE": -32}}}, "classical_rates_with_an_assumed_prefactor_of_1e13_per_s": {"at_400_°C": {"log10_of_hops_per_s": {"PBEsol": 5.2, "r²SCAN": 4.4, "RPBE": 6.3}, "factor_at_1_GPa_of_pressure": {"PBEsol": 0.4, "r²SCAN": 0.42, "RPBE": 0.37}, "range_of_the_methods_in_decades": 1.9}}}, "agreement_of_the_methods": "Each of the defect's volumes and slopes has 3 methods. Of the 6 that aren't close to zero, they agree on every sign, and their range is a median 23% of the largest size.", "series_in_PBEsol": {"hydrostatic_pressure": {"volume_change_%": [-1.5, 0.0, 1.5], "pressure_GPa": [1.28, 0.0, -1.19], "lowest_form": {"mean_distance_from_Pt_to_its_11_nearest_Al_Å": [2.753, 2.763, 2.772], "mean_distance_from_an_empty_site_of_Al_to_its_neighbours_Å": [2.76, 2.775, 2.789]}, "saddle": {"mean_distance_from_Pt_to_its_6_nearest_Al_Å": [2.538, 2.537, 2.537], "mean_distance_from_an_empty_site_of_Al_to_its_neighbours_less_any_that_has_left_its_site_Å": [2.804, 2.817, 2.83]}, "barrier_eV": [1.101, 1.037, 0.969]}, "biaxial_strain_on_(1 1 1)_unless_another_is_named": {"strain_%": [-2.0, -1.0, 0.0, 1.0, 2.0], "stress_GPa": [-3.16, -1.48, 0.0, 1.28, 2.36], "volume_change_per_unit_strain": 1.12, "lowest_form": {"mean_distance_from_Pt_to_its_11_nearest_Al_Å": [2.746, 2.754, 2.763, 2.77, 2.778], "mean_distance_from_an_empty_site_of_Al_to_its_neighbours_Å": [2.753, 2.764, 2.775, 2.784, 2.793]}, "saddle": {"plane": ["(1 1 1)", "(1 1 1)", null, "(1 -1 -1)", "(1 -1 -1)"], "mean_distance_from_Pt_to_its_6_nearest_Al_Å": [2.632, 2.543, 2.537, 2.539, 2.541], "mean_distance_from_an_empty_site_of_Al_to_its_neighbours_less_any_that_has_left_its_site_Å": [2.79, 2.807, 2.817, 2.827, 2.837]}, "barrier_eV": [1.077, 1.066, 1.037, 0.977, 0.923]}, "uniaxial_stress_along_[1 0 0]_unless_another_is_named": {"strain_%": [-1.0, 0.0, 1.0], "stress_GPa": [-0.74, 0.0, 0.73], "volume_change_per_unit_strain": 0.3, "lowest_form": {"direction": ["[0 0 1]", null, "[1 0 0]"], "mean_distance_from_Pt_to_its_11_nearest_Al_Å": [2.758, 2.763, 2.763], "mean_distance_from_an_empty_site_of_Al_to_its_neighbours_Å": [2.771, 2.775, 2.777]}, "saddle": {"direction": ["[1 0 0]", null, "[0 0 1]"], "mean_distance_from_Pt_to_its_6_nearest_Al_Å": [2.54, 2.537, 2.544], "mean_distance_from_an_empty_site_of_Al_to_its_neighbours_less_any_that_has_left_its_site_Å": [2.815, 2.817, 2.82]}, "barrier_eV": [1.063, 1.037, 1.017]}}, "run_times": ["PBEsol relaxation and search for lower states of the perfect supercell, in the DFT code (108 atoms): 37 s on 16 vCPUs (AMD EPYC).", "PBEsol relaxation and search for lower states, in the DFT code, 2 runs (107 atoms): 224 to 1,632 s each on 16 vCPUs (AMD EPYC, Intel Xeon).", "PBEsol relaxations and searches for lower states under strain of the perfect supercell, in the DFT code, 5 runs (108 atoms): 57 to 175 s each on 16 vCPUs (AMD EPYC).", "PBEsol relaxations and searches for lower states under strain, in the DFT code (107 atoms): 371 s on 16 vCPUs (AMD EPYC).", "PBEsol relaxations and searches for lower states under strain, in the DFT code, in which at least one calculation stopped for want of memory, 2 runs (107 atoms): 388 to 423 s each on 16 vCPUs (AMD EPYC, Intel Xeon).", "PBEsol relaxations and searches for lower states under strain, in the DFT code, 2 runs (107 atoms): 475 to 1,268 s each on 32 vCPUs (AMD EPYC 9755, Intel Xeon).", "PBEsol saddle search, in the DFT code (107 atoms): 216 s on 16 vCPUs (Intel Xeon).", "PBEsol saddle search and search for lower states, in the DFT code (107 atoms): 359 s on 16 vCPUs (Intel Xeon).", "PBEsol saddle searches and searches for lower states under strain, in the DFT code (107 atoms): 1,179 s on 16 vCPUs (Intel Xeon).", "PBEsol saddle searches and searches for lower states under strain, in the DFT code, in which at least one calculation stopped for want of memory, 2 runs (107 atoms): 213 to 458 s each on 16 vCPUs (AMD EPYC).", "PBEsol saddle searches and searches for lower states under strain, in the DFT code, 2 runs (107 atoms): 1,719 to 2,169 s each on 32 vCPUs (AMD EPYC, Intel Xeon).", "r²SCAN relaxation and search for lower states of the perfect supercell, in the DFT code (108 atoms): 62 s on 16 vCPUs (AMD EPYC).", "r²SCAN relaxation and search for lower states, in the DFT code, in which at least one calculation stopped for want of memory (107 atoms): 834 s on 16 vCPUs (Intel Xeon).", "r²SCAN relaxation and search for lower states, in the DFT code (107 atoms): 390 s on 32 vCPUs (AMD EPYC).", "r²SCAN saddle search and search for lower states, in the DFT code, in which at least one calculation stopped for want of memory (107 atoms): 490 s on 16 vCPUs (Intel Xeon).", "r²SCAN saddle search and search for lower states, in the DFT code (107 atoms): 337 s on 32 vCPUs (AMD EPYC).", "RPBE relaxation and search for lower states of the perfect supercell, in the DFT code (108 atoms): 37 s on 16 vCPUs (AMD EPYC).", "RPBE relaxation and search for lower states, in the DFT code (107 atoms): 419 s on 16 vCPUs (Intel Xeon).", "RPBE saddle search and search for lower states, in the DFT code, in which at least one calculation stopped for want of memory (107 atoms): 725 s on 16 vCPUs (Intel Xeon).", "RPBE saddle search and search for lower states, in the DFT code (107 atoms): 422 s on 32 vCPUs (Intel Xeon)."]}